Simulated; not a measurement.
{"series": "Permittivity and gap: rock-salt MgO with 1 Be for Mg in 16 formula units, as a (hkl) film at −1% biaxial strain", "what_changes": "the film's plane", "about": "These values are gathered from the members' own records, and the series may have further members that aren't given here. A pair of members is compared in the methods that have both. The methods disagree on it if two put it in opposite orders, each by more than any stated margin, and it's otherwise too close to tell if one is within that margin. Signs are counted likewise. A percentage is null where the mean size is within the margin. Agreement between methods doesn't show that they're right.", "quantities": [{"quantity": "1000 over the static permittivity normal to the film", "methods_and_checks": ["DFT in VASP at 0 K, in small ordered cells, from structures that the learned potential PET-MAD proposed. Each functional has its own relaxations. Of the checks against measurements that bear on such cells, r²SCAN+rVV10 passed 2 and missed 2, as the members' records say. It missed the check of changes with doping and alloying. A doped cell is one arrangement in one shape of cell, either of which can decide the sign of a change. Measured films of about Mg₁₃Be₃O₁₆ have a permittivity of 18 (Lee and others), nearly twice MgO's, which this method misses: r²SCAN+rVV10 gives about 9.6, against MgO's 9.5."], "members": [{"member": "(001)", "note": "By formal charges, its ions' shifts give a polarisation in µC/cm² of 10.7 in r²SCAN+rVV10, 10.4 in PBEsol and 9.8 in the LDA.", "r²SCAN+rVV10": 93.6, "PBEsol": 87.1, "LDA": 92.3}, {"member": "(111)", "note": "By formal charges, its ions' shifts give a polarisation in µC/cm² of 10.9 in r²SCAN+rVV10, 10.6 in PBEsol and 10.1 in the LDA.", "r²SCAN+rVV10": 99.5, "PBEsol": 92.5, "LDA": 96.3}], "agreement": {"margin": 0.8, "all methods": {"on_each_member's_sign": {"agree": 2, "disagree": 0}, "on_each_pair's_order": {"agree": 1, "disagree": 0}}, "PBEsol against r²SCAN+rVV10": {"on_each_member's_sign": {"agree": 2, "disagree": 0}, "on_each_pair's_order": {"agree": 1, "disagree": 0}, "mean_difference": -6.75, "mean_absolute_difference_as_percent_of_the_mean_size": 7.0, "mean_absolute_difference_in_changes_between_members_as_percent_of_their_mean_size": 8.5}, "LDA against r²SCAN+rVV10": {"on_each_member's_sign": {"agree": 2, "disagree": 0}, "on_each_pair's_order": {"agree": 1, "disagree": 0}, "mean_difference": -2.25, "mean_absolute_difference_as_percent_of_the_mean_size": 2.3, "mean_absolute_difference_in_changes_between_members_as_percent_of_their_mean_size": 32.2}}}, {"quantity": "1000 over the mean static permittivity", "methods_and_checks": ["DFT in VASP at 0 K, in small ordered cells, from structures that the learned potential PET-MAD proposed. Each functional has its own relaxations. Of the checks against measurements that bear on such cells, r²SCAN+rVV10 passed 2 and missed 2, as the members' records say. It missed the check of changes with doping and alloying. A doped cell is one arrangement in one shape of cell, either of which can decide the sign of a change. Measured films of about Mg₁₃Be₃O₁₆ have a permittivity of 18 (Lee and others), nearly twice MgO's, which this method misses: r²SCAN+rVV10 gives about 9.6, against MgO's 9.5."], "members": [{"member": "(001)", "note": "By formal charges, its ions' shifts give a polarisation in µC/cm² of 10.7 in r²SCAN+rVV10, 10.4 in PBEsol and 9.8 in the LDA.", "r²SCAN+rVV10": 102.7, "PBEsol": 95.8, "LDA": 100.0}, {"member": "(111)", "note": "By formal charges, its ions' shifts give a polarisation in µC/cm² of 10.9 in r²SCAN+rVV10, 10.6 in PBEsol and 10.1 in the LDA.", "r²SCAN+rVV10": 104.5, "PBEsol": 97.8, "LDA": 102.5}], "agreement": {"margin": 0.8, "all methods": {"on_each_member's_sign": {"agree": 2, "disagree": 0}, "on_each_pair's_order": {"agree": 1, "disagree": 0}}, "PBEsol against r²SCAN+rVV10": {"on_each_member's_sign": {"agree": 2, "disagree": 0}, "on_each_pair's_order": {"agree": 1, "disagree": 0}, "mean_difference": -6.8, "mean_absolute_difference_as_percent_of_the_mean_size": 6.6, "mean_absolute_difference_in_changes_between_members_as_percent_of_their_mean_size": 11.1}, "LDA against r²SCAN+rVV10": {"on_each_member's_sign": {"agree": 2, "disagree": 0}, "on_each_pair's_order": {"agree": 1, "disagree": 0}, "mean_difference": -2.35, "mean_absolute_difference_as_percent_of_the_mean_size": 2.3, "mean_absolute_difference_in_changes_between_members_as_percent_of_their_mean_size": 38.9}}}, {"quantity": "the permittivity between fields of ±1 MV/cm normal to the film", "methods_and_checks": ["DFT in VASP at 0 K, in small ordered cells, from structures that the learned potential PET-MAD proposed. Each functional has its own relaxations. For such cells it has no check against measurements. A doped cell is one arrangement in one shape of cell, either of which can decide the sign of a change."], "members": [{"member": "(001)", "r²SCAN+rVV10": 10.7, "PBEsol": 11.5, "LDA": 10.8}, {"member": "(111)", "r²SCAN+rVV10": 10.1, "PBEsol": 10.8, "LDA": 10.4}], "agreement": {"margin": 0.3, "all methods": {"on_each_member's_sign": {"agree": 2, "disagree": 0}, "on_each_pair's_order": {"agree": 1, "disagree": 0}}, "PBEsol against r²SCAN+rVV10": {"on_each_member's_sign": {"agree": 2, "disagree": 0}, "on_each_pair's_order": {"agree": 1, "disagree": 0}, "mean_difference": 0.75, "mean_absolute_difference_as_percent_of_the_mean_size": 7.2, "mean_absolute_difference_in_changes_between_members_as_percent_of_their_mean_size": 16.7}, "LDA against r²SCAN+rVV10": {"on_each_member's_sign": {"agree": 2, "disagree": 0}, "on_each_pair's_order": {"agree": 1, "disagree": 0}, "mean_difference": 0.2, "mean_absolute_difference_as_percent_of_the_mean_size": 1.9, "mean_absolute_difference_in_changes_between_members_as_percent_of_their_mean_size": 33.3}}}, {"quantity": "the gap, in eV", "methods_and_checks": ["DFT in VASP at 0 K, in small ordered cells, from structures that the learned potential PET-MAD proposed. Each functional has its own relaxations, but for the hybrids and any G₀W₀, which are on the r²SCAN+rVV10 structures. Of the checks against measurements that bear on such cells, HSE06 passed 1 and missed none, as the members' records say. A doped cell is one arrangement in one shape of cell, either of which can decide the sign of a change."], "members": [{"member": "(001)", "r²SCAN+rVV10": 5.73, "PBEsol": 4.65, "LDA": 5.07, "HSE06": 6.65, "dielectric-dependent hybrid": 8.08}, {"member": "(111)", "r²SCAN+rVV10": 5.68, "PBEsol": 4.62, "LDA": 5.03, "HSE06": 6.61, "dielectric-dependent hybrid": 8.04}], "agreement": {"margin": 0.02, "all methods": {"on_each_member's_sign": {"agree": 2, "disagree": 0}, "on_each_pair's_order": {"agree": 1, "disagree": 0}}, "PBEsol against r²SCAN+rVV10": {"on_each_member's_sign": {"agree": 2, "disagree": 0}, "on_each_pair's_order": {"agree": 1, "disagree": 0}, "mean_difference": -1.07, "mean_absolute_difference_as_percent_of_the_mean_size": 18.8, "mean_absolute_difference_in_changes_between_members_as_percent_of_their_mean_size": 40.0}, "LDA against r²SCAN+rVV10": {"on_each_member's_sign": {"agree": 2, "disagree": 0}, "on_each_pair's_order": {"agree": 1, "disagree": 0}, "mean_difference": -0.655, "mean_absolute_difference_as_percent_of_the_mean_size": 11.5, "mean_absolute_difference_in_changes_between_members_as_percent_of_their_mean_size": 20.0}, "HSE06 against r²SCAN+rVV10": {"on_each_member's_sign": {"agree": 2, "disagree": 0}, "on_each_pair's_order": {"agree": 1, "disagree": 0}, "mean_difference": 0.925, "mean_absolute_difference_as_percent_of_the_mean_size": 16.2, "mean_absolute_difference_in_changes_between_members_as_percent_of_their_mean_size": 20.0}, "dielectric-dependent hybrid against r²SCAN+rVV10": {"on_each_member's_sign": {"agree": 2, "disagree": 0}, "on_each_pair's_order": {"agree": 1, "disagree": 0}, "mean_difference": 2.35, "mean_absolute_difference_as_percent_of_the_mean_size": 41.3, "mean_absolute_difference_in_changes_between_members_as_percent_of_their_mean_size": 20.0}}}]}